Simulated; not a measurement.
{"formula": "Ba2CdRuO6", "space_group": "C2/m", "property": "Bader charges", "method": {"name": "r²SCAN, with Bader's analysis of the density", "program": "our DFT code", "known_error": "In our tests on over 100 crystals, our DFT code's and VASP's mean charges of an element differed by 0.01 e in the median, and by about 0.3 e at most, in perchlorates, where our DFT code's match a calculation with all the electrons."}, "notes": ["A Bader charge is not an oxidation state: in a salt it's usually smaller, and in an alloy it also counts how the atoms share the space.", "Our own script averages the atoms' charges, and gives any maximum of the density on a bond between two like atoms of a non-metal or metalloid to those atoms.", "Electrons between the atoms, as in an electride, count as an atom's unless the density has a maximum there.", "The remaining notes are on the crystal's structure and ground state.", "Without a U, r²SCAN can turn an insulating oxide or halide with moments into a metal.", "r²SCAN can give a metal moments that are too large, or that the real one lacks, and can choose the wrong order."], "caution": "The crystal's structure or ground state is in some doubt; see the notes after the results.", "values": {"mean_charges_e": {"Ba": 1.61, "Cd": 1.37, "Ru": 2.24, "O": -1.14}, "mean_basin_volumes_Å3": {"Ba": 22.4, "Cd": 12.9, "Ru": 9.1, "O": 12.8}}, "structure": {"cell": {"a": 10.166, "b": 5.866, "c": 5.889, "beta": 125.35}, "sites": [["Ba", "4i", 0.25, 0, 0.7496], ["Cd", "2a", 0, 0, 0], ["Ru", "2d", 0, 0.5, 0.5], ["O", "4i", 0.2699, 0, 0.2426], ["O", "8j", 0.014, 0.2693, 0.2843]], "relaxed_in": "r²SCAN", "starting_structure": "a calculated one from the Alexandria database"}, "ground_state": {"method": "r²SCAN", "program": "our DFT code", "energy_above_hull_meV_per_atom": 6, "magnetic_order": "ferromagnetic"}, "notes_on_the_results": {"notes": ["The remaining notes are on the crystal's structure and ground state.", "The ground state leaves out spin–orbit coupling, which is strong on Ru, and can change or remove the moments, and with them the order and any gap."]}, "run_times": {"this_property": ["Our DFT code, r²SCAN single point with Bader charges (10 atoms, 576 k-points, spin-polarised): 59 s on 16 vCPUs (Intel Xeon)."]}}